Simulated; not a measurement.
{"material": "HfO2 with Al on 12.5% of the cation sites, Ce on 6.25% of the cation sites and compensating vacancies on 3.12% of the O sites, stress-free", "wanted": "its permittivity, stiffness and piezoelectric constants", "series": ["Fluorite oxides with 4 Al on cation sites, 2 Ce on cation sites and 2 anion vacancies, in a cell of 32 formula units, stress-free: the host changes", "HfO2 with 4 Al on cation sites, 2 X on cation sites and 2 anion vacancies, in a cell of 32 formula units, stress-free: the element X changes", "HfO2 with 2n Al on cation sites, n Ce on cation sites and n anion vacancies, in a cell of 32 formula units, stress-free: the number n changes", "HfO2 with 4 X on cation sites, 2 Ce on cation sites and 2 anion vacancies, in a cell of 32 formula units, stress-free: the element X changes"], "method": "Plane-wave PAW DFT in our DFT code, at 0 K, in a neutral periodic cell of 32 formula units, Hf26Al4Ce2O62, with a smooth cutoff centred at 570 eV (510 in HSE06). Structures were searched with the learned potential PET-MAD, and relaxed on the forces of r²SCAN+rVV10. The cations are in one fixed quasi-random arrangement. Vacancies and guest anions are on the lowest sites that a search of each stress-free phase found. The search for the tetragonal phase leans against forms in which Hf and Zr lose their eighth bond, so such a form can lie lower. The cell's edges are relaxed and its angles held, but for the monoclinic one. Values in r²SCAN, PBEsol, LDA and HSE06 are each relaxed again in that functional, on its own lattice. Gaps are between the last filled and the first empty level on four k-points that include Γ, after a search for lower electronic states. Optical permittivities and Born charges are by perturbation theory, on k-points that our DFT code refines. The ions' harmonic response, the stiffness and the Berry phases are by finite differences on the k-point (¼, ¼, ¼), and in HSE06 on those four points.", "definitions": "Permittivities are relative and at fixed strain, stiffnesses are at fixed field, and piezoelectric constants are the proper ones. All are those of one domain, with no part from moving walls, hopping defects or a change of phase. Axes 1, 2 and 3 are x, y and z, which lie along or near each cell's a, b and c. In the polar phase a is the long axis, and c points along the polarisation as counted from the fluorite structure. The tetragonal phase has a cell like the fluorite's, and its fourfold axis is that of its largest shift, which is usually a. d33f is along c, with the plane across it clamped. A mean is a third of the trace. The effective polar frequency is that at which one vibration with all the Born charges' strength would give the ions' part of the permittivity. The shifts are means along axis 3, for a field or a strain along it, and linearity is tested only there. Coordinations are Hoppe's effective ones.", "known_errors": ["Mean errors of r²SCAN+rVV10 against measurements at room temperature, with marks that were set beforehand: monoclinic and polar fluorites' static permittivity, 17% on 4 values (mark 25%); bulk yttria-stabilised zirconia's static permittivity, 21% on 4 values (mark 20%) and 44% on 1 change with doping, which misses; doped tetragonal and cubic films' static permittivity, 41% on 6 values (mark 25%), which misses; yttria-stabilised zirconia's optical permittivity, 9% on 1 value (mark 10%).", "For HfO2 and its alloys alone, the sizes were off by these amounts: static permittivity −31 to +145% (8 values).", "For ZrO2 and its alloys alone, the sizes were off by these amounts: static permittivity −11 to +27% (6 values); optical permittivity +9% (1 value).", "Laboratories differ by up to about half on these permittivities. Stiffnesses, piezoelectric constants, strained films and uncompensated vacancies weren't checked against measurements.", "Against denser k-meshes, in one or two doped cells, the semilocal permittivities, stiffnesses and e33 moved by 0.2% at most, and the shears' e by under 2%, but the one k-point splits tetragonal HfO2's two equal principal values by up to 6%.", "In 16 polar cells VASP, along our DFT code's patterns of shifts, differed on average by 2.9% in the ions' part of ε33, 3.7% in e33 and 0.6% in C33.", "In 3 doped hafnias, the standard deviation between two or three quasi-random arrangements was 0 to 2% in the monoclinic phase's mean static permittivity, 1 to 5% in the polar one's, 18 to 39% in the tetragonal one's and 7 to 43% in e33.", "In 5 doped zirconias, the standard deviation between two or three quasi-random arrangements was 0 to 1% in the monoclinic phase's mean static permittivity, 1 to 10% in the polar one's, 2 to 7% in the tetragonal one's and 3 to 32% in e33."], "doubts": ["Some of these results are doubtful; see the notes after them."], "phases": {"polar orthorhombic (Pca2₁)": {"mean_static_permittivity": {"r²SCAN+rVV10": 24.6, "r²SCAN": 27.9, "PBEsol": 26.3, "LDA": 24.5, "HSE06": 25.8}, "static_permittivity_11_22_33": {"r²SCAN+rVV10": [20.4, 23.4, 29.8], "r²SCAN": [21.3, 26.2, 36.2], "PBEsol": [21.6, 25.3, 32.1], "LDA": [20.5, 23.7, 29.3], "HSE06": [20.6, 25.3, 31.7]}, "mean_optical_permittivity": {"r²SCAN+rVV10": 4.71, "r²SCAN": 4.68, "PBEsol": 5.13, "LDA": 5.16, "HSE06": 4.32}, "e33_C_per_m2": {"r²SCAN+rVV10": -2.41, "PBEsol": -2.34, "LDA": -2.39, "HSE06": -2.74}, "e31_C_per_m2": {"r²SCAN+rVV10": -1.53, "PBEsol": -1.33, "LDA": -0.94, "HSE06": -3.34}, "e32_C_per_m2": {"r²SCAN+rVV10": -1.77, "PBEsol": -1.66, "LDA": -1.61, "HSE06": -2.73}, "e15_C_per_m2": {"r²SCAN+rVV10": -0.07, "PBEsol": -0.04, "LDA": 0.06, "HSE06": -0.43}, "e24_C_per_m2": {"r²SCAN+rVV10": 0.63, "PBEsol": 0.69, "LDA": 0.72, "HSE06": 0.43}, "d33_pm_per_V": {"r²SCAN+rVV10": -7.2, "PBEsol": -9.2, "LDA": -7.2, "HSE06": -5.9}, "d31_pm_per_V": {"r²SCAN+rVV10": -0.8, "PBEsol": 1.7, "LDA": 1.0, "HSE06": -12.6}, "d32_pm_per_V": {"r²SCAN+rVV10": -2.7, "PBEsol": -2.8, "LDA": -2.6, "HSE06": -5.3}, "d15_pm_per_V": {"r²SCAN+rVV10": -0.2, "PBEsol": 1.6, "LDA": 2.6, "HSE06": -12.7}, "d24_pm_per_V": {"r²SCAN+rVV10": 11.0, "PBEsol": 15.4, "LDA": 10.7, "HSE06": 6.5}, "d33f_pm_per_V": {"r²SCAN+rVV10": -7.31, "PBEsol": -7.7, "LDA": -7.06, "HSE06": -8.52}, "C11_C22_C33_GPa": {"r²SCAN+rVV10": [331, 354, 349], "PBEsol": [315, 342, 336], "LDA": [356, 359, 354], "HSE06": [245, 333, 336]}, "C23_C13_C12_GPa": {"r²SCAN+rVV10": [114, 96, 125], "PBEsol": [113, 96, 123], "LDA": [122, 117, 142], "HSE06": [91, 46, 78]}, "C44_C55_C66_GPa": {"r²SCAN+rVV10": [79, 44, 90], "PBEsol": [72, 35, 83], "LDA": [78, 51, 95], "HSE06": [66, 39, 79]}, "Hill_bulk_and_shear_moduli_GPa": {"r²SCAN+rVV10": [189, 78], "PBEsol": [183, 68], "LDA": [203, 83], "HSE06": [144, 74]}, "gap_eV": {"r²SCAN+rVV10": 1.82, "r²SCAN": 1.82, "PBEsol": 1.62, "LDA": 1.64, "HSE06": 3.59}, "lattice_constants_A": {"r²SCAN+rVV10": [5.236, 4.974, 5.051], "r²SCAN": [5.256, 4.988, 5.069], "PBEsol": [5.233, 4.978, 5.049], "LDA": [5.181, 4.937, 5.004], "HSE06": [5.257, 4.992, 5.072]}, "no_value": {"r²SCAN": "It's unstable against some strain, so nothing that rests on its stiffness is given."}, "what_explains_them_in_r²SCAN+rVV10": {"volume_per_cation_site_A3": 32.89, "density_g_per_cm3": 9.501, "by_element": {"Al": {"coordination": 5.2, "bond_A": 1.915, "bader_charge_e": 2.59, "mean_born_charge_e": 3.36, "shift_against_O_pm_per_MV_per_cm": 0.5, "shift_against_O_pm_per_percent_of_strain": -0.93}, "Hf": {"coordination": 6.4, "bond_A": 2.118, "bader_charge_e": 2.72, "mean_born_charge_e": 5.14, "shift_against_O_pm_per_MV_per_cm": 1.15, "shift_against_O_pm_per_percent_of_strain": -1.6}, "Ce": {"coordination": 6.6, "bond_A": 2.271, "bader_charge_e": 2.39, "mean_born_charge_e": 5.34, "shift_against_O_pm_per_MV_per_cm": 1.41, "shift_against_O_pm_per_percent_of_strain": -2.47}, "O": {"coordination": 3.2, "bond_A": 2.092, "bader_charge_e": -1.39, "mean_born_charge_e": -2.54}}, "largest_shear_stress_that_the_held_shape_leaves_GPa": 2.3, "anions'_mean_polar_shift_A": 0.222, "vacancies'_and_guest_anions'_sites": [{"what": "anion vacancy", "bonded_sites": ["Al", "Ce", "Hf"], "nearest_dopant_A": 2.0, "nearest_vacancy_A": 3.1}, {"what": "anion vacancy", "bonded_sites": ["Al", "Al", "Hf", "Hf"], "nearest_dopant_A": 2.1, "nearest_vacancy_A": 3.1}], "effective_polar_frequency_per_cm": 279, "ions'_part_of_the_permittivity_33": {"linear": 25.2, "between fields of ±1 MV/cm": 24.9}, "with_the_ions_clamped": {"e33_C_per_m2": 0.5, "C33_GPa": 436}, "ions'_part_of_e33_C_per_m2": {"linear": -2.91, "between strains of ±0.5%": -2.93}}}, "tetragonal (P4₂/nmc)": {"mean_static_permittivity": {"r²SCAN+rVV10": 26.7, "r²SCAN": 28.8, "PBEsol": 27.3, "LDA": 25.5, "HSE06": 25.2}, "static_permittivity's_principal_values": {"r²SCAN+rVV10": [20.1, 26.3, 33.7], "r²SCAN": [20.1, 27.7, 38.7], "PBEsol": [21.1, 27.9, 32.9], "LDA": [20.2, 26.4, 29.8], "HSE06": [19.6, 26.3, 29.6]}, "mean_optical_permittivity": {"r²SCAN+rVV10": 4.64, "r²SCAN": 4.61, "PBEsol": 5.05, "LDA": 5.07, "HSE06": 4.27}, "Hill_bulk_and_shear_moduli_GPa": {"r²SCAN+rVV10": [180, 73]}, "gap_eV": {"r²SCAN+rVV10": 2.23, "r²SCAN": 2.2, "PBEsol": 1.95, "LDA": 1.99, "HSE06": 3.99}, "lattice_constants_A": {"r²SCAN+rVV10": [5.19, 5.048, 5.065], "r²SCAN": [5.215, 5.064, 5.076], "PBEsol": [5.185, 5.048, 5.065], "LDA": [5.129, 5.004, 5.024], "HSE06": [5.213, 5.073, 5.08]}, "share_of_Hf_and_Zr_with_eight_bonds_of_those_that_vacancies_allow": {"r²SCAN+rVV10": 0.41, "r²SCAN": 0.41, "PBEsol": 0.41, "LDA": 0.41, "HSE06": 0.41}, "what_explains_them_in_r²SCAN+rVV10": {"volume_per_cation_site_A3": 33.17, "density_g_per_cm3": 9.418, "by_element": {"Al": {"coordination": 4.4, "bond_A": 1.824, "bader_charge_e": 2.58, "mean_born_charge_e": 3.12, "shift_against_O_pm_per_MV_per_cm": 1.18}, "Hf": {"coordination": 6.5, "bond_A": 2.126, "bader_charge_e": 2.73, "mean_born_charge_e": 5.13, "shift_against_O_pm_per_MV_per_cm": 1.47}, "Ce": {"coordination": 7.1, "bond_A": 2.292, "bader_charge_e": 2.42, "mean_born_charge_e": 5.3, "shift_against_O_pm_per_MV_per_cm": 1.04}, "O": {"coordination": 3.1, "bond_A": 2.083, "bader_charge_e": -1.39, "mean_born_charge_e": -2.53}}, "largest_shear_stress_that_the_held_shape_leaves_GPa": 1.7, "anions'_mean_tetragonal_shift_along_a_b_c_A": [0.3, 0.01, 0.06], "vacancies'_and_guest_anions'_sites": [{"what": "anion vacancy", "bonded_sites": ["Al", "Al", "Hf", "Hf"], "nearest_dopant_A": 2.1, "nearest_vacancy_A": 7.3}, {"what": "anion vacancy", "bonded_sites": ["Al", "Hf", "Hf", "Hf"], "nearest_dopant_A": 2.1, "nearest_vacancy_A": 7.3}], "effective_polar_frequency_per_cm": 261, "ions'_part_of_the_permittivity_33": {"linear": 28.4, "between fields of ±1 MV/cm": 33.8}}}, "monoclinic (P2₁/c)": {"mean_static_permittivity": {"r²SCAN+rVV10": 18.2, "r²SCAN": 18.6, "PBEsol": 19.3, "LDA": 18.6, "HSE06": 18.0}, "static_permittivity's_principal_values": {"r²SCAN+rVV10": [15.7, 18.4, 20.5], "r²SCAN": [16.1, 18.8, 20.9], "PBEsol": [16.7, 19.4, 22.0], "LDA": [15.9, 18.6, 21.4], "HSE06": [15.9, 18.1, 20.1]}, "mean_optical_permittivity": {"r²SCAN+rVV10": 4.55, "r²SCAN": 4.53, "PBEsol": 4.95, "LDA": 4.97, "HSE06": 4.2}, "Hill_bulk_and_shear_moduli_GPa": {"r²SCAN+rVV10": [197, 90]}, "gap_eV": {"r²SCAN+rVV10": 2.04, "r²SCAN": 2.02, "PBEsol": 1.77, "LDA": 1.81, "HSE06": 3.75}, "lattice_constants_A": {"r²SCAN+rVV10": [5.279, 5.083, 5.125], "r²SCAN": [5.302, 5.1, 5.13], "PBEsol": [5.28, 5.085, 5.125], "LDA": [5.227, 5.039, 5.087], "HSE06": [5.301, 5.107, 5.127]}, "what_explains_them_in_r²SCAN+rVV10": {"angles_deg": [90.0, 90.0, 99.0], "volume_per_cation_site_A3": 33.96, "density_g_per_cm3": 9.201, "by_element": {"Al": {"coordination": 5.1, "bond_A": 1.892, "bader_charge_e": 2.59, "mean_born_charge_e": 3.33, "shift_against_O_pm_per_MV_per_cm": 0.47}, "Hf": {"coordination": 6.5, "bond_A": 2.113, "bader_charge_e": 2.72, "mean_born_charge_e": 5.1, "shift_against_O_pm_per_MV_per_cm": 0.56}, "Ce": {"coordination": 6.3, "bond_A": 2.267, "bader_charge_e": 2.39, "mean_born_charge_e": 5.21, "shift_against_O_pm_per_MV_per_cm": 0.7}, "O": {"coordination": 3.2, "bond_A": 2.086, "bader_charge_e": -1.38, "mean_born_charge_e": -2.52}}, "largest_shear_stress_that_the_held_shape_leaves_GPa": 2.2, "vacancies'_and_guest_anions'_sites": [{"what": "anion vacancy", "bonded_sites": ["Al", "Ce", "Hf"], "nearest_dopant_A": 2.1, "nearest_vacancy_A": 2.9}, {"what": "anion vacancy", "bonded_sites": ["Al", "Al", "Hf", "Hf"], "nearest_dopant_A": 2.1, "nearest_vacancy_A": 2.9}], "effective_polar_frequency_per_cm": 332, "ions'_part_of_the_permittivity_33": {"linear": 14.1, "between fields of ±1 MV/cm": 14.1}}}}, "changes": {"from": "HfO2, stress-free", "the polar phase's mean static permittivity": {"r²SCAN+rVV10": 3.7, "r²SCAN": 6.3, "PBEsol": 4.0, "LDA": 3.4, "HSE06": 5.0, "methods_agree_on_the_sign": "yes"}, "the polar phase's e33, in C/m²": {"r²SCAN+rVV10": -1.01, "PBEsol": -1.0, "LDA": -0.92, "HSE06": -1.44, "methods_agree_on_the_sign": "yes"}, "the polar phase's d33 with its plane clamped, in pm/V": {"r²SCAN+rVV10": -3.89, "PBEsol": -4.28, "LDA": -3.42, "HSE06": -5.41, "methods_agree_on_the_sign": "yes"}, "the tetragonal phase's mean static permittivity": {"r²SCAN+rVV10": -52.9, "r²SCAN": -93.3, "PBEsol": -58.1, "LDA": -30.7, "HSE06": -56.1, "methods_agree_on_the_sign": "yes"}, "the monoclinic phase's mean static permittivity": {"r²SCAN+rVV10": 0.9, "r²SCAN": 1.0, "PBEsol": 1.1, "LDA": 1.1, "HSE06": 1.0, "methods_agree_on_the_sign": "yes"}}, "r²SCAN+rVV10_structure_of_the_polar_phase": {"cell_A": [[10.473, 0.0, 0.0], [0.0, 9.948, 0.0], [0.0, 0.0, 10.101]], "fractional_positions": {"Al": "0.9679 0.0028 0.9837; 0.5083 0.4928 0.4650; 0.5405 0.2440 0.2379; 0.2319 0.5010 0.7612", "Hf": "0.9827 0.9906 0.5064; 0.0171 0.7682 0.7651; 0.0211 0.7659 0.2536; 0.9870 0.4942 0.0033; 0.9901 0.4972 0.4954; 0.0141 0.2610 0.7531; 0.0160 0.2538 0.2460; 0.7613 0.9911 0.7480; 0.7759 0.9914 0.2435; 0.7364 0.7607 0.9998; 0.7340 0.7610 0.4927; 0.7700 0.4900 0.2495; 0.7366 0.2561 0.9997; 0.7302 0.2589 0.4910; 0.4887 0.9912 0.0037; 0.4898 0.0024 0.4913; 0.5195 0.7575 0.2505; 0.4839 0.4753 0.0249; 0.5134 0.2557 0.7476; 0.2633 0.9999 0.7619; 0.2746 0.9935 0.2536; 0.2325 0.7567 0.0118; 0.2346 0.7572 0.5143; 0.2727 0.4866 0.2662; 0.2259 0.2500 0.0034; 0.2276 0.2584 0.4990", "Ce": "0.7586 0.4924 0.7433; 0.4938 0.7423 0.7320", "O": "0.8621 0.8613 0.8764; 0.8820 0.8524 0.6281; 0.8700 0.8550 0.3741; 0.9004 0.8648 0.1207; 0.9293 0.5994 0.8299; 0.8198 0.5899 0.5523; 0.9399 0.5894 0.3172; 0.8160 0.5902 0.0694; 0.8700 0.3505 0.8774; 0.8875 0.3538 0.6183; 0.8681 0.3542 0.3726; 0.8881 0.3557 0.1241; 0.9303 0.0901 0.8190; 0.8151 0.0895 0.5660; 0.9379 0.0886 0.3245; 0.8233 0.0888 0.0632; 0.6167 0.9050 0.8743; 0.6304 0.8881 0.6202; 0.6204 0.8999 0.3717; 0.6419 0.8886 0.1255; 0.6665 0.6619 0.8269; 0.5677 0.6480 0.5443; 0.6902 0.6636 0.3105; 0.5637 0.6538 0.0652; 0.6028 0.3882 0.8827; 0.6004 0.3971 0.6137; 0.6125 0.3885 0.3665; 0.6399 0.3865 0.1278; 0.6789 0.1671 0.8157; 0.5778 0.1543 0.5798; 0.6874 0.1605 0.3147; 0.5735 0.1539 0.0796; 0.3578 0.8571 0.8777; 0.3754 0.8846 0.6190; 0.3719 0.8574 0.3772; 0.3946 0.8560 0.1263; 0.3269 0.6155 0.6412; 0.4424 0.5865 0.3187; 0.3203 0.5844 0.0800; 0.3639 0.4058 0.8496; 0.3603 0.3958 0.4450; 0.3983 0.3444 0.1564; 0.4254 0.1050 0.8427; 0.3372 0.1334 0.6045; 0.4398 0.1135 0.3272; 0.3182 0.0894 0.0761; 0.1058 0.9034 0.8993; 0.1338 0.8984 0.6414; 0.1213 0.8945 0.3918; 0.1545 0.8788 0.1491; 0.1772 0.6554 0.8390; 0.0698 0.6609 0.5833; 0.1889 0.6508 0.3441; 0.0712 0.6543 0.0849; 0.1132 0.3988 0.8774; 0.1479 0.4001 0.6334; 0.1141 0.3895 0.3746; 0.1414 0.3873 0.1295; 0.1795 0.1669 0.8256; 0.0686 0.1585 0.5766; 0.1866 0.1599 0.3247; 0.0659 0.1465 0.0663"}}, "notes_on_the_results": {"doubts": ["In HSE06 the polar cell lies 25% of the way from the pure phase to the tetragonal phase, so its piezoelectric constants can be far from an undistorted one's.", "In r²SCAN the polar cell would deform if it were wholly free, so its permittivity is only that of a held cell.", "The polar phase's softest strain has a modulus of 29 GPa in r²SCAN+rVV10, 19 GPa in PBEsol, 38 GPa in LDA and 30 GPa in HSE06, so the constants d that involve it are uncertain.", "In every method the tetragonal cell has distorted with the cell's own period, and only 41% of the Hf and Zr that could have eight bonds keep them. That can halve its permittivity."]}, "run_times": ["one phase's search with PET-MAD, and its r²SCAN+rVV10 relaxations in our DFT code, 6 runs (94 atoms): 1,194 to 5,733 s each on 8 vCPUs (AMD EPYC, Intel Xeon).", "r²SCAN+rVV10 relaxations and responses to fields and strains, for 3 phases, in our DFT code (94 atoms): 5,407 s on 16 vCPUs (Intel Xeon).", "the phases relaxed again in r²SCAN, in our DFT code, with steps from PET-MAD (94 atoms): 157 s on 8 vCPUs (AMD EPYC).", "r²SCAN relaxations and responses to fields and strains, for 3 phases, in our DFT code (94 atoms): 4,268 s on 16 vCPUs (Intel Xeon 6975P-C).", "the phases relaxed again in PBEsol, in our DFT code, with steps from PET-MAD (94 atoms): 118 s on 8 vCPUs (AMD EPYC).", "PBEsol relaxations and responses to fields and strains, for 3 phases, in our DFT code (94 atoms): 4,167 s on 16 vCPUs (AMD EPYC).", "the phases relaxed again in LDA, in our DFT code, with steps from PET-MAD (94 atoms): 143 s on 8 vCPUs (AMD EPYC).", "LDA relaxations and responses to fields and strains, for 3 phases, in our DFT code (94 atoms): 2,112 s on 16 vCPUs (AMD EPYC).", "HSE06 relaxations and responses to fields and strains, for 3 phases, in our DFT code (94 atoms): 29,141 s on 16 vCPUs (Intel Xeon)."]}